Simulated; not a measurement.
{"formula": "Fe2TiTe3", "space_group": "P2_1/m", "property": "electric field gradients and quadrupole couplings", "method": {"name": "r²SCAN+rVV10", "program": "dft", "known_error": "In our tests on 74 crystals, none a known magnet or with a U, 83 quadrupole couplings lay typically 10% from the measured ones, but small ones can be far off, and in four salts with nearly degenerate d orbitals Fe's Mössbauer splittings were mostly 1.6 to 3 times too large."}, "notes": ["The gradients are for atoms at rest. Vzz is the tensor's principal value of largest size. A coupling is the size of eQVzz/h, for the isotope's tabulated quadrupole moment Q (Stone, IAEA, INDC(NDS)-0833, 2021). A site's number counts its element's sites in the structure's order.", "Spin–orbit coupling is left out, which can move the gradients at and beside Te. In our tests it moved some heavy elements' by next to nothing, and Bi's in Bi₂Se₃ by over half.", "The gradients are those of the magnetic state, whose order, uneven filling of the orbitals or slight distortion can give a site a gradient or an asymmetry that the structure's symmetry forbids. Where it makes a site's atoms differ, the largest is given. An NQR line leaves out the hyperfine field of that order, which would split it.", "The remaining notes are on the crystal's structure and ground state.", "r²SCAN+rVV10 can give a metal moments that are too large, or that the real one lacks, and can choose the wrong order.", "r²SCAN puts the magnetic metals Cr, Fe and Co too low in energy beside many of their compounds, so this crystal's energy above the hull may be too high."], "caution": "Some of these results are doubtful; see the notes after them.", "structure": {"cell": {"a": 7.828, "b": 3.706, "c": 10.396, "beta": 104.21}, "sites": [["Fe", "2e", 0.0334, 0.25, 0.4319], ["Fe", "2e", 0.6079, 0.25, 0.091], ["Ti", "2e", 0.2239, 0.25, 0.7101], ["Te", "2e", 0.5813, 0.25, 0.8346], ["Te", "2e", 0.7161, 0.25, 0.4852], ["Te", "2e", 0.949, 0.25, 0.1695]], "relaxed_in": "r²SCAN+rVV10", "starting_structure": "a calculated one from the Alexandria database"}, "values": {"sites": {"Fe1": {"Vzz_1e21_V_per_m2": 4.52, "asymmetry": 0.64}, "Fe2": {"Vzz_1e21_V_per_m2": -5.77, "asymmetry": 0.02}, "Ti": {"Vzz_1e21_V_per_m2": -1.56, "asymmetry": 0.37, "Vzz_axis": "at 86° to its shortest bond (to Te)", "isotope": "49Ti", "quadrupole_coupling_size_MHz": 9.31, "highest_NQR_line_MHz": 1.97}, "Te1": {"Vzz_1e21_V_per_m2": -9.09, "asymmetry": 0.94}, "Te2": {"Vzz_1e21_V_per_m2": -14.4, "asymmetry": 0.46}, "Te3": {"Vzz_1e21_V_per_m2": 8.64, "asymmetry": 0.82}}}, "ground_state": {"method": "r²SCAN+rVV10", "program": "dft", "energy_above_hull_meV_per_atom": 53, "magnetic_order": "antiferromagnetic"}, "notes_on_the_results": {"notes": ["At Fe1, Fe2, Te1, Te2 and Te3, a coarser mesh of k-points may change the gradient by up to a quarter, or by 0.04 × 10²¹ V/m² where it is small.", "Where the asymmetry is near 1, Vzz's sign and axis say little."]}, "run_times": {"this_property": ["r²SCAN+rVV10 single point with electric field gradients, 2 runs (24 atoms, spin-polarised): 2.2 min (160 k-points) and 2.6 min (336 k-points) on 16 vCPUs."]}}